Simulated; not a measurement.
{"formula": "RhPSe", "space_group": "Pmn2_1", "property": "electric field gradients and quadrupole couplings", "method": {"name": "r²SCAN", "program": "dft", "known_error": "In our tests on 74 crystals, 83 quadrupole couplings of various elements lay typically 10% from the measured ones, and within 25% four times in five, though small ones can be far off."}, "notes": ["The gradients are for atoms at rest. Vzz is the tensor's principal value of largest size."], "caution": "Some of these results are doubtful; see the notes after them.", "values": {"sites": {"Rh": {"Vzz_1e21_V_per_m2": 1.33, "asymmetry": 0.44}, "P": {"Vzz_1e21_V_per_m2": 9.62, "asymmetry": 0.07, "Vzz_axis": "towards a neighbouring Se"}, "Se": {"Vzz_1e21_V_per_m2": 19.9, "asymmetry": 0.87}}}, "structure": {"cell": {"a": 3.648, "b": 4.793, "c": 5.825}, "sites": [["Rh", "2a", 0, 0.225, 0], ["P", "2a", 0, 0.0468, 0.3744], ["Se", "2a", 0, 0.4387, 0.6117]], "relaxed_in": "r²SCAN", "starting_structure": "a calculated one from the Alexandria database"}, "ground_state": {"method": "r²SCAN", "program": "dft", "energy_above_hull_meV_per_atom": 45, "magnetic_order": "none"}, "notes_on_the_results": {"notes": ["Among the atoms of P, Vzz lies along 2 different directions.", "By Löwdin's projections, P's p orbital along the axis of Vzz holds 0.91 electrons, and the two across it 1.22 each on average. These counts move charge from anions to cations, so they compare only between sites with like neighbours, and to about 0.03 electron. In our tests such counts followed large changes of a gradient, but not always those of about 10%.", "Where the asymmetry is near 1, Vzz's sign and axis say little.", "The remaining notes are on the crystal's structure and ground state.", "The crystal lies 45 meV per atom above another structure of this formula, one from Alexandria in space group Pca2_1.", "Another structure of this formula, one from the Materials Project in space group P2_13, lies 25 meV per atom below the crystal.", "In r²SCAN, a gap as narrow as this crystal's is often half the real one, or less."]}, "run_times": {"this_property": ["r²SCAN single point with electric field gradients (6 atoms, 360 k-points): 16 s on 4 vCPUs (Intel Xeon).", "r²SCAN single point (6 atoms, 360 k-points): 25 s on 4 vCPUs (Intel Xeon).", "Together these used 2.7 vCPU-minutes."]}}